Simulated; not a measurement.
{"material": "Nb₃Au on AlN(10-10)", "family": "contacts to nitride semiconductors", "design": {"semiconductor": "AlN", "face": "(10-10)", "contact": "Nb3Au"}, "name": "Nb₃Au on AlN(10-10)", "semiconductor": "AlN", "semiconductor_face": "(10-10)", "contact": "Nb3Au", "contact_structure": "relaxed from COD 1510254", "contact_space_group": "Pm-3n", "spin": "none, so any magnetic order is left out", "terminating_element": null, "segregated_element": null, "method": "Periodic cells of alternating semiconductor and contact, each with two interfaces and its own orientation of the contact, which takes the strain. The learned potential PET-MAD chose each cell's endings and arrangement. Our DFT code then relaxed all but the semiconductor's middle in r²SCAN (PAW, 480 eV). A barrier joins r²SCAN's Fermi level to the bulk's HSE06 band edges through the electrostatic potential in that middle, with spin–orbit coupling in the valence edge. It and the interface energy are means of the cell's two interfaces. The interface energy is against the bulk semiconductor and the strained contact, whose strain energy is the learned potential's, at the chemical potentials given, which are in the middle of any range that is left free, and against the pure element for any added atoms. That with no reservoir has each cell at the potentials that favour it least, of those that the two crystals allow. A relaxation has settled once its forces are under 0.12 eV/Å and the next step promises under 0.03 eV, or once they are under 0.35 eV/Å and two steps have gained under 0.03 eV.", "check_against_measurements": {"summary": "This method failed its comparison with measurements on such contacts. Against published electron barriers of 13 contacts on GaN and AlN, it was 1.16 eV off (root mean square), though studies of n-type and p-type layers differ by more than that among themselves. Within one study, the difference between two contacts was 1.00 eV off, which is worse than the 0.42 eV of predicting none. AlGaN₂, BN, most compounds and interface energies are unchecked. That comparison came before the search was made to favour stoichiometric faces, and a rerun of most of its cases was still worse than predicting none. The calculated gaps of GaN and AlN are 3.15 and 5.61 eV, against a measured 3.43 (Liu et al., MRS Proceedings) and 6.02 (Physical Review B 82, 075208, 2010). So these values are this method's, and aren't known to be a real contact's.", "properties": {}}, "notes": ["with one cell, the barrier is that of the arrangement found, and another search could give a different one", "every interface is clean and at 0 K; the search lets the outer 3 to 4 Å of each crystal mix, which for a reactive metal can take up most or all of the contact, as that may be only 11 Å thick", "the search is short and can miss the lowest arrangement, and the barriers have no image lowering or band bending", "the k-mesh is shifted to leave out the zone's centre, so states at a band's very edge aren't sampled; a negative barrier means that the Fermi level lies in the band, and its size is rough", "VASP supplied the band edges' small steps from the k-mesh to the true extrema, and the spin–orbit shift", "in choosing the cells, any more or less N than a stoichiometric face has was priced at whichever end of the semiconductor's range of chemical potentials favours it least"], "electron_barrier_eV": 2.55, "hole_barrier_eV": 3.06, "hse06_band_gap_eV": 5.61, "interface_energy_J_per_m2": 1.91, "interface_energy_with_no_reservoir_J_per_m2": 1.94, "values_are": "means over the cells", "cells_without_a_result": 0, "barrier_standard_error_eV": 0.27, "barrier_standard_error_is": "from the 0.27 eV by which such a contact's cells usually scatter", "chemical_potentials_against_the_elements_eV": {"Al": -1.63, "N": -1.63, "Nb": -0.09, "Au": -0.26}, "cells": [{"contact_face": "(210)", "contact_strains_percent": [6.5, -4.7], "area_angstrom2": 61.8, "formula": "Al76Au12N76Nb33", "electron_barrier_eV": 2.55, "hole_barrier_eV": 3.06, "interface_energy_J_per_m2": 1.91, "rough_electron_barriers_at_the_semiconductors_upper_and_lower_faces_from_the_field_in_its_middle_eV": [2.33, 2.77], "k_mesh": [6, 2, 1], "largest_force_eV_per_angstrom": 0.146, "relaxation_settled": true, "thickest_mixed_layer_angstrom": 0.0, "contact_atoms": 45, "contact_atoms_over_3.6_angstrom_from_the_semiconductors": 27, "structure_from_the_learned_potential": {"lattice_angstrom": [[0.0, 4.974, 0.0], [-12.424, 0.0, 0.0], [5.341, 0.151, 39.122]], "species": ["Nb", "Nb", "Nb", "Nb", "Au", "Nb", "Nb", "Nb", "Au", "Au", "Nb", "Au", "Nb", "Nb", "Al", "N", "Al", "N", "N", "Al", "Al", "N", "N", "Al", "Al", "N", "N", "Al", "Al", "N", "Al", "N", "N", "Al", "N", "Al", "N", "Al", "N", "N", "N", "N", "Al", "Al", "Al", "Al", "Al", "N", "Al", "N", "Al", "N", "Al", "N", "Al", "N", "Al", "N", "Al", "N", "Al", "N", "Al", "N", "Al", "N", "Al", "N", "Al", "N", "Al", "N", "Al", "N", "Al", "N", "Al", "N", "Al", "N", "Al", "N", "Al", "N", "Al", "N", "Al", "N", "Al", "N", "Al", "N", "Al", "N", "Al", "N", "Al", "N", "Al", "N", "Al", "N", "Al", "N", "Al", "N", "Al", "N", "Al", "N", "Al", "N", "Al", "N", "Al", "N", "Al", "N", "Al", "N", "Al", "N", "Al", "N", "Al", "N", "Al", "Al", "Al", "Al", "N", "N", "N", "N", "Al", "Al", "N", "N", "Al", "Al", "N", "N", "Al", "Al", "N", "N", "N", "N", "Al", "Al", "Al", "Al", "Al", "N", "Al", "N", "N", "N", "N", "N", "Al", "N", "Al", "N", "Al", "Al", "Nb", "Nb", "Nb", "Nb", "Au", "Au", "Nb", "Nb", "Au", "Nb", "Nb", "Nb", "Nb", "Au", "Nb", "Nb", "Nb", "Nb", "Au", "Nb", "Nb", "Au", "Nb", "Nb", "Nb", "Nb", "Au", "Nb", "Nb", "Au", "Nb"], "cartesian_positions_angstrom": [[-7.689, 1.597, -15.845], [-7.662, 4.065, -15.815], [-4.805, 2.803, -15.79], [-10.916, 2.76, -15.702], [-1.58, 2.678, -15.711], [-0.127, 0.206, -15.227], [-5.014, 0.368, -14.332], [-10.466, 0.418, -13.963], [-2.208, 0.56, -13.503], [-9.223, 2.888, -13.451], [-12.354, 2.783, -13.356], [-7.7, 0.429, -13.295], [-6.159, 2.887, -13.227], [-3.379, 2.987, -13.248], [-0.012, 5.026, -11.362], [-0.013, 3.105, -11.303], [-6.215, 5.004, -11.174], [-3.144, 3.128, -11.213], [-6.223, 3.101, -11.161], [-3.125, 0.064, -11.174], [-9.251, 4.944, -11.135], [-9.295, 3.114, -11.088], [-10.883, 0.604, -10.414], [-10.865, 2.504, -10.364], [-1.55, 2.512, -10.359], [-1.531, 0.616, -10.342], [-4.664, 0.619, -10.29], [-4.679, 2.506, -10.287], [-7.774, 2.494, -10.266], [-7.737, 0.612, -10.24], [-10.882, 4.976, -8.547], [-1.554, 3.086, -8.57], [-10.89, 3.078, -8.56], [-1.542, 4.984, -8.521], [-4.658, 3.089, -8.514], [-4.66, 4.982, -8.476], [-7.758, 3.082, -8.484], [-7.759, 4.971, -8.455], [-9.34, 0.596, -7.636], [-12.421, 0.6, -7.644], [-3.094, 0.603, -7.633], [-6.204, 0.602, -7.599], [-0.004, 2.499, -7.635], [-9.335, 2.498, -7.624], [-3.096, 2.502, -7.624], [-6.21, 2.496, -7.593], [-6.21, 0.011, -5.804], [-6.209, 3.09, -5.821], [-3.102, 0.015, -5.821], [-3.103, 3.089, -5.841], [0.002, 0.015, -5.829], [-0.003, 3.087, -5.848], [-9.324, 0.012, -5.823], [-9.323, 3.087, -5.838], [-7.765, 2.501, -4.931], [-7.765, 0.602, -4.931], [-4.659, 2.501, -4.931], [-4.659, 0.602, -4.931], [-1.553, 2.501, -4.931], [-1.553, 0.602, -4.931], [-10.871, 2.501, -4.931], [-10.871, 0.602, -4.931], [-4.659, 0.014, -3.138], [-4.659, 3.089, -3.138], [-1.553, 0.014, -3.138], [-1.553, 3.089, -3.138], [-10.871, 0.014, -3.138], [-10.871, 3.089, -3.138], [-7.765, 0.014, -3.138], [-7.765, 3.089, -3.138], [-6.212, 2.501, -2.242], [-6.212, 0.602, -2.242], [-3.106, 2.501, -2.242], [-3.106, 0.602, -2.242], [0.0, 2.501, -2.242], [0.0, 0.602, -2.242], [-9.318, 2.501, -2.242], [-9.318, 0.602, -2.242], [-3.106, 0.014, -0.448], [-3.106, 3.089, -0.448], [0.0, 0.014, -0.448], [0.0, 3.089, -0.448], [-9.318, 0.014, -0.448], [-9.318, 3.089, -0.448], [-6.212, 0.014, -0.448], [-6.212, 3.089, -0.448], [-4.659, 2.501, 0.448], [-4.659, 0.602, 0.448], [-1.553, 2.501, 0.448], [-1.553, 0.602, 0.448], [-10.871, 2.501, 0.448], [-10.871, 0.602, 0.448], [-7.765, 2.501, 0.448], [-7.765, 0.602, 0.448], [-1.553, 0.014, 2.242], [-1.553, 3.089, 2.242], [-10.871, 0.014, 2.242], [-10.871, 3.089, 2.242], [-7.765, 0.014, 2.242], [-7.765, 3.089, 2.242], [-4.659, 0.014, 2.242], [-4.659, 3.089, 2.242], [-3.106, 2.501, 3.138], [-3.106, 0.602, 3.138], [0.0, 2.501, 3.138], [0.0, 0.602, 3.138], [-9.318, 2.501, 3.138], [-9.318, 0.602, 3.138], [-6.212, 2.501, 3.138], [-6.212, 0.602, 3.138], [0.0, 0.014, 4.931], [0.0, 3.089, 4.931], [-9.318, 0.014, 4.931], [-9.318, 3.089, 4.931], [-6.212, 0.014, 4.931], [-6.212, 3.089, 4.931], [-3.106, 0.014, 4.931], [-3.106, 3.089, 4.931], [-1.554, 2.502, 5.823], [-1.556, 0.603, 5.844], [-10.871, 2.499, 5.811], [-10.872, 0.603, 5.829], [-7.763, 2.5, 5.818], [-7.763, 0.602, 5.839], [-4.659, 2.503, 5.821], [-4.658, 0.604, 5.844], [-10.872, 4.979, 7.604], [-7.757, 4.982, 7.622], [-1.56, 4.988, 7.631], [-4.655, 4.99, 7.631], [-10.87, 3.083, 7.609], [-7.76, 3.083, 7.62], [-4.659, 3.092, 7.625], [-1.555, 3.088, 7.632], [-12.414, 2.493, 8.494], [-9.32, 2.485, 8.481], [-12.42, 0.596, 8.525], [-9.322, 0.589, 8.516], [-3.112, 2.508, 8.508], [-6.21, 2.499, 8.503], [-6.203, 0.601, 8.552], [-3.111, 0.608, 8.571], [-12.4, 4.972, 10.296], [-9.335, 4.956, 10.284], [-9.32, 3.064, 10.279], [-12.398, 3.078, 10.302], [-3.114, 3.108, 10.317], [-6.22, 3.091, 10.312], [-6.202, 4.986, 10.339], [-3.112, 5.006, 10.368], [-1.541, 2.5, 11.135], [-7.782, 2.458, 11.153], [-4.673, 2.552, 11.193], [-1.521, 0.614, 11.229], [-10.842, 2.475, 11.194], [-7.774, 0.566, 11.196], [-10.875, 0.577, 11.247], [-4.669, 0.665, 11.338], [-1.532, 3.125, 12.896], [-4.726, 3.294, 12.947], [-1.263, 0.079, 13.007], [-7.867, 3.025, 12.936], [-8.042, 4.927, 12.947], [-10.724, 3.092, 12.988], [-10.762, 5.018, 13.119], [-4.745, 0.243, 13.211], [-3.145, 2.953, 14.121], [-12.365, 2.825, 14.096], [-6.304, 2.875, 14.2], [-9.274, 2.103, 14.245], [-2.7, 0.503, 14.981], [-6.901, 0.403, 15.156], [-12.309, 0.407, 15.656], [-1.492, 2.937, 16.504], [-10.846, 2.934, 16.462], [-7.791, 2.903, 16.505], [-4.668, 4.151, 16.581], [-4.707, 1.733, 16.583], [-9.602, 0.403, 16.813], [-2.151, 0.45, 17.749], [-7.292, 0.433, 18.152], [-3.002, 2.933, 18.77], [-12.126, 1.696, 18.649], [-12.153, 4.179, 18.711], [-6.024, 2.93, 18.884], [-9.029, 2.907, 18.773], [-4.744, 0.434, 19.306], [-9.772, 0.425, 19.845], [-2.363, 0.453, 20.562], [-10.47, 2.896, 21.057], [-7.3, 1.652, 21.085], [-7.435, 4.146, 21.13], [-1.044, 2.936, 20.938], [-4.096, 2.926, 21.125], [-12.266, 0.454, 21.715], [-4.839, 0.422, 22.208], [-9.849, 0.349, 22.802]]}, "structure_relaxed_in_r2scan": {"lattice_angstrom": [[0.0, 4.974, 0.0], [-12.424, 0.0, 0.0], [5.349, 0.02, 39.118]], "species": ["Nb", "Nb", "Nb", "Nb", "Au", "Nb", "Nb", "Nb", "Au", "Au", "Nb", "Au", "Nb", "Nb", "Al", "N", "Al", "N", "N", "Al", "Al", "N", "N", "Al", "Al", "N", "N", "Al", "Al", "N", "Al", "N", "N", "Al", "N", "Al", "N", "Al", "N", "N", "N", "N", "Al", "Al", "Al", "Al", "Al", "N", "Al", "N", "Al", "N", "Al", "N", "Al", "N", "Al", "N", "Al", "N", "Al", "N", "Al", "N", "Al", "N", "Al", "N", "Al", "N", "Al", "N", "Al", "N", "Al", "N", "Al", "N", "Al", "N", "Al", "N", "Al", "N", "Al", "N", "Al", "N", "Al", "N", "Al", "N", "Al", "N", "Al", "N", "Al", "N", "Al", "N", "Al", "N", "Al", "N", "Al", "N", "Al", "N", "Al", "N", "Al", "N", "Al", "N", "Al", "N", "Al", "N", "Al", "N", "Al", "N", "Al", "N", "Al", "N", "Al", "Al", "Al", "Al", "N", "N", "N", "N", "Al", "Al", "N", "N", "Al", "Al", "N", "N", "Al", "Al", "N", "N", "N", "N", "Al", "Al", "Al", "Al", "Al", "N", "Al", "N", "N", "N", "N", "N", "Al", "N", "Al", "N", "Al", "Al", "Nb", "Nb", "Nb", "Nb", "Au", "Au", "Nb", "Nb", "Au", "Nb", "Nb", "Nb", "Nb", "Au", "Nb", "Nb", "Nb", "Nb", "Au", "Nb", "Nb", "Au", "Nb", "Nb", "Nb", "Nb", "Au", "Nb", "Nb", "Au", "Nb"], "cartesian_positions_angstrom": [[-7.606, 1.707, -15.831], [-7.566, 4.161, -15.754], [-4.792, 2.939, -15.81], [-10.884, 2.912, -15.704], [-1.582, 2.857, -15.674], [-0.07, 0.365, -15.432], [-4.967, 0.428, -14.193], [-10.745, 0.503, -13.789], [-2.033, 0.509, -13.505], [-9.265, 2.964, -13.455], [-12.431, 2.896, -13.29], [-7.809, 0.5, -13.3], [-6.123, 2.926, -13.212], [-3.37, 2.948, -13.251], [-0.011, 5.038, -11.32], [-0.031, 3.102, -11.246], [-6.184, 5.029, -11.215], [-3.146, 3.115, -11.211], [-6.222, 3.124, -11.141], [-3.142, 0.061, -11.218], [-9.269, 4.955, -11.152], [-9.307, 3.126, -11.075], [-10.881, 0.615, -10.364], [-10.868, 2.507, -10.363], [-1.573, 2.502, -10.349], [-1.556, 0.613, -10.328], [-4.654, 0.625, -10.271], [-4.683, 2.504, -10.3], [-7.776, 2.507, -10.293], [-7.73, 0.625, -10.263], [-10.88, 4.979, -8.547], [-1.562, 3.086, -8.548], [-10.891, 3.083, -8.539], [-1.552, 4.984, -8.533], [-4.658, 3.089, -8.504], [-4.658, 4.983, -8.493], [-7.758, 3.088, -8.484], [-7.756, 4.978, -8.49], [-9.332, 0.598, -7.632], [-12.426, 0.598, -7.637], [-3.096, 0.6, -7.62], [-6.205, 0.602, -7.6], [-0.007, 2.498, -7.639], [-9.331, 2.501, -7.634], [-3.103, 2.498, -7.624], [-6.212, 2.498, -7.606], [-6.211, 0.011, -5.818], [-6.209, 3.089, -5.815], [-3.104, 0.013, -5.828], [-3.104, 3.088, -5.829], [0.0, 0.014, -5.838], [-0.003, 3.086, -5.837], [-9.322, 0.013, -5.834], [-9.322, 3.087, -5.83], [-7.765, 2.501, -4.931], [-7.765, 0.602, -4.931], [-4.659, 2.501, -4.931], [-4.659, 0.602, -4.931], [-1.553, 2.501, -4.931], [-1.553, 0.602, -4.931], [-10.871, 2.501, -4.931], [-10.871, 0.602, -4.931], [-4.659, 0.014, -3.138], [-4.659, 3.089, -3.138], [-1.553, 0.014, -3.138], [-1.553, 3.089, -3.138], [-10.871, 0.014, -3.138], [-10.871, 3.089, -3.138], [-7.765, 0.014, -3.138], [-7.765, 3.089, -3.138], [-6.212, 2.501, -2.242], [-6.212, 0.602, -2.242], [-3.106, 2.501, -2.242], [-3.106, 0.602, -2.242], [0.0, 2.501, -2.242], [0.0, 0.602, -2.242], [-9.318, 2.501, -2.242], [-9.318, 0.602, -2.242], [-3.106, 0.014, -0.448], [-3.106, 3.089, -0.448], [0.0, 0.014, -0.448], [0.0, 3.089, -0.448], [-9.318, 0.014, -0.448], [-9.318, 3.089, -0.448], [-6.212, 0.014, -0.448], [-6.212, 3.089, -0.448], [-4.659, 2.501, 0.448], [-4.659, 0.602, 0.448], [-1.553, 2.501, 0.448], [-1.553, 0.602, 0.448], [-10.871, 2.501, 0.448], [-10.871, 0.602, 0.448], [-7.765, 2.501, 0.448], [-7.765, 0.602, 0.448], [-1.553, 0.014, 2.242], [-1.553, 3.089, 2.242], [-10.871, 0.014, 2.242], [-10.871, 3.089, 2.242], [-7.765, 0.014, 2.242], [-7.765, 3.089, 2.242], [-4.659, 0.014, 2.242], [-4.659, 3.089, 2.242], [-3.106, 2.501, 3.138], [-3.106, 0.602, 3.138], [0.0, 2.501, 3.138], [0.0, 0.602, 3.138], [-9.318, 2.501, 3.138], [-9.318, 0.602, 3.138], [-6.212, 2.501, 3.138], [-6.212, 0.602, 3.138], [0.0, 0.014, 4.931], [0.0, 3.089, 4.931], [-9.318, 0.014, 4.931], [-9.318, 3.089, 4.931], [-6.212, 0.014, 4.931], [-6.212, 3.089, 4.931], [-3.106, 0.014, 4.931], [-3.106, 3.089, 4.931], [-1.554, 2.501, 5.828], [-1.556, 0.601, 5.839], [-10.871, 2.499, 5.819], [-10.871, 0.602, 5.824], [-7.764, 2.499, 5.825], [-7.762, 0.6, 5.835], [-4.659, 2.502, 5.827], [-4.658, 0.602, 5.84], [-10.872, 4.983, 7.612], [-7.757, 4.984, 7.632], [-1.563, 4.989, 7.638], [-4.657, 4.989, 7.638], [-10.872, 3.086, 7.606], [-7.761, 3.084, 7.616], [-4.661, 3.09, 7.621], [-1.557, 3.088, 7.625], [-12.417, 2.498, 8.504], [-9.32, 2.492, 8.497], [-12.423, 0.6, 8.515], [-9.322, 0.594, 8.511], [-3.113, 2.506, 8.515], [-6.213, 2.499, 8.516], [-6.202, 0.599, 8.55], [-3.114, 0.605, 8.568], [-12.405, 4.981, 10.305], [-9.332, 4.968, 10.303], [-9.323, 3.074, 10.277], [-12.406, 3.087, 10.294], [-3.117, 3.104, 10.304], [-6.22, 3.088, 10.305], [-6.206, 4.983, 10.36], [-3.118, 4.999, 10.386], [-1.547, 2.501, 11.143], [-7.787, 2.47, 11.179], [-4.672, 2.524, 11.185], [-1.527, 0.62, 11.221], [-10.849, 2.481, 11.202], [-7.773, 0.579, 11.195], [-10.879, 0.589, 11.223], [-4.67, 0.642, 11.34], [-1.549, 3.148, 12.88], [-4.716, 3.221, 12.921], [-1.285, 0.092, 13.01], [-7.879, 3.059, 12.937], [-8.034, 4.961, 12.984], [-10.737, 3.099, 12.974], [-10.77, 5.032, 13.105], [-4.748, 0.204, 13.245], [-3.156, 2.98, 14.152], [-12.376, 2.838, 14.087], [-6.306, 2.913, 14.208], [-9.295, 2.098, 14.27], [-2.666, 0.542, 14.991], [-6.907, 0.454, 15.213], [-12.223, 0.451, 15.615], [-1.497, 2.931, 16.524], [-10.877, 2.98, 16.504], [-7.762, 2.951, 16.522], [-4.676, 4.155, 16.524], [-4.686, 1.748, 16.65], [-9.616, 0.455, 16.793], [-2.149, 0.443, 17.742], [-7.308, 0.5, 18.175], [-3.026, 2.944, 18.752], [-12.178, 1.736, 18.674], [-12.115, 4.207, 18.757], [-6.033, 2.996, 18.855], [-9.037, 2.974, 18.785], [-4.758, 0.471, 19.328], [-9.758, 0.515, 19.869], [-2.285, 0.467, 20.546], [-10.419, 2.958, 21.04], [-7.142, 1.706, 21.106], [-7.415, 4.209, 21.085], [-1.034, 2.962, 20.945], [-4.087, 2.953, 21.103], [-12.217, 0.479, 21.718], [-4.693, 0.434, 22.254], [-9.904, 0.428, 22.838]]}}], "run_times": ["structure search with the learned potential PET-MAD (197 atoms): 899 s on 16 vCPUs (AMD EPYC).", "r²SCAN relaxation in our DFT code (197 atoms): 987 s on 16 vCPUs (Intel Xeon).", "r²SCAN single point in our DFT code (197 atoms): 1,253 s on 16 vCPUs (Intel Xeon)."]}